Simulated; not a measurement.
{"formula": "Sc3CoCu", "space_group": "Fmmm", "property": "magnetic ground state among collinear orders", "method": {"name": "r²SCAN", "program": "dft", "known_error": "On metals of V to Ni other than oxides and halides in our tests, it told rightly whether a magnet has a net moment or is an antiferromagnet in 82 of 96, made strong magnets' net moments 14% too large on average, and gave moments to 13 of 22 that have no magnetic order. Its competing phases and elements may have used any of our builds. Put on one zero, their energies agreed within 0.13 meV per atom in nine of ten, but about one magnetic run in fifty ended in another state."}, "notes": ["The moments are spins alone, and a site's is that within a sphere whose radius is about 0.4 of its atom's shortest bond.", "r²SCAN puts the magnetic metals Cr, Fe and Co too low in energy beside many of their compounds, so one that has been made can seem unstable, most of all where that element is among its competing phases.", "Plain r²SCAN's moments in the antiferromagnetic metals that we tested were about right where the measured ones are large, but 1 to 2 μB too high where those are about 2 μB or less. Plain r²SCAN also gives moments, small or large, to many metals that have no magnetic order."], "caution": "Some of these results are doubtful; see the notes after them.", "values": {"magnetic_order": "antiferromagnetic", "kind_of_order_is_decided_in_this_method": false, "net_moment_μB_per_formula_unit": 0.0, "site_moments_μB": {"Co": [0.24, -0.24]}}, "structure": {"cell": {"a": 5.707, "b": 8.612, "c": 14.579}, "sites": [["Sc", "8i", 0, 0, 0.1952], ["Sc", "16m", 0, 0.1865, 0.3965], ["Co", "8f", 0.25, 0.25, 0.25], ["Cu", "8g", 0.2024, 0, 0]], "relaxed_in": "r²SCAN", "starting_structure": "a calculated one from the Alexandria database"}, "ground_state": {"method": "r²SCAN", "program": "dft", "energy_above_hull_meV_per_atom": 74}, "notes_on_the_results": {"notes": ["The magnetic order is undecided, since the lowest states are too close to rank with confidence. The values are for one of them. Spins are opposed in all of the Co–Co pairs at 2.85 Å. The spins form alternating (111) layers, 2.3 Å apart. DFT often gives a metal weak moments that the real one lacks, so this one's may not be real.", "This is the lowest state found from ten collinear starts. With the two compared states relaxed and with the full k-points, this state lies 0.2 meV per Co below the state without moments."]}}